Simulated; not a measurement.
{"formula": "MgTaMn4", "space_group": "F-43m", "property": "orbital make-up of the electronic states", "method": {"name": "r²SCAN, with Löwdin's projections of the states", "program": "our DFT code", "known_error": "In our tests on 61 crystals, our DFT code and VASP agreed within 0.05 eV on a centre and 1 point on a share nine times in ten, but another choice of orbitals often changes a share by 10 to 60% of itself, and typically moves a centre by 0.1 eV, or by 0.3 for an early metal's d and 0.7 for a metal's p."}, "notes": ["Our DFT code projects the states on free atoms' orbitals, made orthogonal by Löwdin's method, and our own script averages over energy, so counts and shares are approximate.", "A shell's centre is the mean energy of the middle 80% of its filled states, over all its element's atoms, and its marks are the means around their 10% and 90% points. Its count includes its share of the bonds, so a formally empty shell has one too.", "Energies are from the Fermi level, and states are counted down to −12 eV, or −17 for Ta 5d. A shell may have gaps between its marks, so its centre is a mean and needn't be a level. Weight in a distant band can pull a mark far out, and the centre too.", "Densities of states are of both spins, and are converged to about 5%, except beside narrow peaks and in dips. Those at the Fermi level are averaged over about 0.1 eV, so beside a steep edge they take in its tail.", "The rest of the states lies in shells that aren't named, such as most elements' outer s, or in no orbital, as between the atoms. Most metals' empty p shells aren't projected on, so their neighbours' counts and shares take in part of that weight.", "These states are calculated without spin–orbit coupling, which would split Ta 5d.", "The remaining notes are on the crystal's structure and ground state.", "r²SCAN can give a metal moments that are too large, or that the real one lacks, and can choose the wrong order."], "caution": "The crystal's structure or ground state is in some doubt; see the notes after the results.", "structure": {"cell": {"a": 6.985}, "sites": [["Mg", "4a", 0, 0, 0], ["Ta", "4c", 0.25, 0.25, 0.25], ["Mn", "16e", 0.6257, 0.6257, 0.6257]], "relaxed_in": "r²SCAN", "starting_structure": "a calculated one from the Alexandria database"}, "values": {"filled_shells": {"Ta 5d": {"electrons_per_atom": 4.3, "centre_eV": -2.07, "lower_mark_eV": -4.2, "upper_mark_eV": -0.6}, "Mn 3d": {"electrons_per_atom": 5.9, "centre_eV": -2.34, "lower_mark_eV": -4.1, "upper_mark_eV": -0.8}}, "states_at_the_fermi_level_per_eV_per_atom": 0.52, "mean_states_per_eV_per_atom_in_ranges_from_the_fermi_level": {"−1.5 to 0 eV": 1.06, "−0.3 to 0 eV": 0.55, "0 to 0.3 eV": 0.74, "0 to 1.5 eV": 0.87}, "shares_at_the_fermi_level_percent": {"Mn 3d": 62, "Ta 5d": 16, "the rest": 21}, "states_at_the_fermi_level_per_eV_per_atom_of_its_element": {"Ta 5d": 0.5, "Mn 3d": 0.48}}, "ground_state": {"method": "r²SCAN", "program": "our DFT code", "energy_above_hull_meV_per_atom": 136, "magnetic_order": "antiferromagnetic"}, "notes_on_the_results": {"notes": ["Within 1.5 eV of the Fermi level the density of states, per eV and atom and averaged over about 0.1 eV, is highest (1.98) at −1.30 eV. Within 1.5 eV of the Fermi level it is lowest (0.41) at −0.35 eV.", "The remaining notes are on the crystal's structure and ground state.", "In its magnetic order, a distortion strains the crystal by up to 0.6% and shifts atoms by up to 0.03 Å, which is averaged out in the structure that is given."]}, "run_times": {"this_property": ["Our DFT code, r²SCAN single point with density of states (12 atoms, 245 k-points, 1,690-point k-mesh for the density of states, spin-polarised): 60 s on 16 vCPUs (Intel Xeon)."]}}